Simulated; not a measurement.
{"material": "P2₁/m TaSe₃(10-1) on P6₃/mmc MnBi(10-11)", "family": "joints between two conductors", "design": {"substrate": "MnBi", "film": "TaSe3", "fit": 1}, "method": "One abrupt interface between two stoichiometric slabs in vacuum, at 0 K, with the film strained to the substrate. Indices are on the axes of each space group's standard setting. Each crystal was relaxed beforehand in r²SCAN+rVV10 in VASP. The learned potential PET-MAD ranked its faces and endings, and with D3 chose the arrangement, and but for magnetic metals and some other magnets set the film's thinning and inner displacements and each slab's far face, which DFT holds as they are. r²SCAN+rVV10 in our DFT code (PAW, 480 eV, dipole correction) relaxed up to 6 Å on each side of the interface, and the same atoms of each slab alone, for up to three pairs of endings. The values are those of the pair with the highest work of separation less the cost of its two cuts, which is the potential's less what the bare slabs gain in DFT.", "check_against_measurements": {"summary": "The works were compared with published values for 30 pairs. The 6 pairs of solid elements, whose values rest on estimated surface energies, were 0.27 J/m² off (root mean square), but the 24 of a metal on a carbide, nitride or boride, mostly measured as liquid drops and then raised by 28% (the median by which the solid metals' calculated surface energies exceed their liquids' measured surface tensions), were 1.3 J/m² too high on average, and their differences hardly beat predicting none (1.15 against 1.26 J/m²). The work functions of 41 faces, nearly all of elements, were 0.31 eV off, and 0.11 eV too low on average. Works between other compounds, and the distance, are unchecked. About a fifth of the library was added after this comparison: most of its magnets, ordered alloys and semimetals, every crystal of over 24 atoms, and those with Pr, Nd or a noble gas.", "properties": {"work of separation": {"bar": "missed, with an error in a change of 1.18 J/m², against a bar of 0.45 and 1.44 for predicting no change", "least_change_taken_as_resolved": "1.45 J/m²"}, "contact potential": {"bar": "missed, with an error in a change of 0.41 eV, against a bar of 0.30 and 0.82 for predicting no change", "least_change_taken_as_resolved": "0.45 eV"}}}, "warnings": ["r²SCAN often makes a magnetic metal's moments too large, as it may MnBi's.", "Nothing tests how far the two crystals would react in time, or whether this interface could be grown. Other faces, endings or oxygen contents can give very different values."], "caution": "Some of these results are doubtful; see the notes after them.", "substrate": {"formula": "MnBi", "space_group": "P6_3/mmc", "lattice_lengths_A": [4.28, 4.28, 5.998], "face": "(10-11)", "cells_in_the_ending": 1, "outer_planes_before_relaxing": "Mn, MnBi at 1.4 Å, Bi at 1.8 Å", "on_the_relaxed_bare_face": "each element's outermost atom lies at a depth of 0.0 Å for Mn and 1.0 Å for Bi", "bare_work_function_eV": 3.55}, "film": {"formula": "TaSe3", "space_group": "P2_1/m", "lattice_lengths_A": [9.876, 3.516, 10.539], "face": "(10-1)", "cells_in_the_ending": 1, "outer_planes_before_relaxing": "Se, Se at 0.4 Å, Se at 1.1 Å, Ta at 1.7 Å", "on_the_relaxed_bare_face": "each element's outermost atom lies at a depth of 0.0 Å for Se and 1.6 Å for Ta", "note": "The lattice lengths are the unstrained crystal's, and the bare levels the strained film's.", "bare_work_function_eV": 5.27}, "fit": "2 cells of TaSe₃(10-1) on 3 of MnBi(10-11), with [010] along [2-1-1-3], in 90.5 Å² and 112 atoms; the film is strained by +4.8% and +0.6% in the plane and −1.8% along its normal", "values": {"work_of_separation_J_per_m2": 1.01, "shortest_distance_across_A": 2.39, "contact_potential_eV": 1.72}, "standard_errors": {}, "definitions": {"work_of_separation_J_per_m2": "The energy to part the interface into two relaxed slabs, with the film still strained.", "shortest_distance_across_A": "The shortest distance between an atom of the substrate and one of the film.", "contact_potential_eV": "The film's work function less the substrate's, on the bare faces that join."}, "search": ["the learned potential PET-MAD, with D3's dispersion, relaxed 32 placings of 2 pairs of endings, and has a work of separation of 2.07 J/m² for this one", "MnBi ends, before relaxing and in one cell of its face, in Mn, MnBi at 1.4 Å, Bi at 1.8 Å", "TaSe₃ ends, before relaxing and in one cell of its face, in Se, Se at 0.4 Å, Se at 1.1 Å, Ta at 1.7 Å", "the potential has no spin, and was given Ti in place of Mn", "in the search, magnetic MnBi kept its bulk's structure throughout"], "other_endings": [], "bonding": "shortest distance across 2.39 Å (Se–Mn, the film's atom first); contacts within 1.17 times their covalent radii and 0.7 Å of both atoms' shortest: Se–Mn 13.3 per nm² at 2.39–2.90 Å, Ta–Mn 1.1 per nm² at 2.71 Å", "magnetism": ["bulk MnBi is ferromagnetic, with 4.0 µB on Mn and 3.9 µB for each formula unit, which came lowest from 6 collinear starts in VASP's r²SCAN before it was relaxed, by 113 meV for each magnetic atom; longer and non-collinear orders weren't tried, and the real crystal's may differ", "in our DFT code's spheres, which differ from VASP's, its magnetic atoms nearest the interface have 3.9 to 4.3 µB on Mn, against 4.4 µB on Mn at the bare face; inside the slab they have 4.0 to 4.1 µB on Mn", "with spins started as in the bulk, the joined cell has 92.1 µB, and its parts 95.3"], "moments_of_the_structures_atoms_bohr_magnetons": [-0.25, 4.18, -0.26, 4.03, -0.2, 4.04, -0.17, 4.08, -0.16, 4.08, -0.17, 4.0, -0.18, 4.07, -0.19, 3.81, -0.25, 4.17, -0.26, 4.03, -0.2, 4.0, -0.15, 4.02, -0.16, 3.94, -0.16, 3.97, -0.19, 4.13, -0.2, 4.31, -0.25, 4.17, -0.26, 4.03, -0.2, 4.02, -0.18, 4.06, -0.15, 4.13, -0.17, 4.02, -0.13, 4.14, -0.21, 3.92, -0.0, -0.0, 0.0, 0.0, -0.0, -0.0, 0.0, -0.0, -0.0, 0.0, -0.0, -0.0, 0.0, -0.0, -0.0, -0.0, -0.0, 0.0, -0.0, 0.02, 0.0, -0.01, 0.03, -0.01, -0.0, 0.1, -0.01, 0.01, -0.24, -0.01, -0.02, -0.02, -0.0, -0.0, -0.0, 0.0, -0.0, -0.0, 0.0, -0.0, -0.0, 0.0, -0.0, -0.0, 0.0, -0.0, -0.0, -0.0, -0.0, -0.0, -0.0, 0.01, 0.0, -0.01, 0.05, -0.01, -0.01, 0.17, -0.01, 0.01, 0.03, -0.03, -0.04, -0.03], "structure": {"cell_A": [[2.14, 7.051, 0.0], [-10.7, 7.051, 0.0], [0.0, 0.0, 40.32]], "symbols": "Bi Mn Bi Mn Bi Mn Bi Mn Bi Mn Bi Mn Bi Mn Bi Mn Bi Mn Bi Mn Bi Mn Bi Mn Bi Mn Bi Mn Bi Mn Bi Mn Bi Mn Bi Mn Bi Mn Bi Mn Bi Mn Bi Mn Bi Mn Bi Mn Se Se Se Ta Se Se Ta Se Se Ta Se Se Ta Se Se Se Se Se Se Ta Se Se Ta Se Se Ta Se Se Ta Se Se Se Se Se Se Ta Se Se Ta Se Se Ta Se Se Ta Se Se Se Se Se Se Ta Se Se Ta Se Se Ta Se Se Ta Se Se Se", "substrate_atoms": 48, "positions_from_the_learned_potential_A": [[-4.28, 8.88, 6.67], [-6.42, 10.81, 6.94], [-6.42, 5.68, 7.2], [-6.42, 8.26, 8.51], [-6.42, 10.83, 9.83], [-6.42, 5.7, 10.09], [-4.28, 7.63, 10.35], [-4.28, 10.2, 11.67], [-6.42, 5.73, 12.98], [-4.28, 7.65, 13.24], [-6.42, 9.58, 13.51], [-6.42, 12.15, 14.82], [-4.28, 7.68, 16.13], [-6.42, 9.6, 16.4], [-6.42, 4.48, 16.66], [-6.42, 7.05, 17.97], [-8.56, 8.88, 6.67], [-0.0, 3.76, 6.94], [-8.56, 12.73, 7.2], [-0.0, 1.2, 8.51], [0.0, 3.78, 9.83], [-8.56, 12.76, 10.09], [-8.56, 7.63, 10.35], [-8.56, 10.2, 11.67], [-8.56, 12.78, 12.98], [-8.56, 7.65, 13.24], [-0.0, 2.53, 13.51], [-0.0, 5.1, 14.82], [-8.56, 7.68, 16.13], [0.0, 2.55, 16.4], [-8.56, 11.53, 16.66], [0.0, 0.0, 17.97], [-2.14, 1.83, 6.67], [-4.28, 3.76, 6.94], [-2.14, 5.68, 7.2], [-2.14, 8.26, 8.51], [-4.28, 3.78, 9.83], [-2.14, 5.7, 10.09], [-0.0, 7.63, 10.35], [-2.14, 3.15, 11.67], [-2.14, 5.73, 12.98], [-0.0, 7.65, 13.24], [-2.14, 9.58, 13.51], [-4.28, 5.1, 14.82], [0.0, 7.68, 16.13], [-2.14, 9.6, 16.4], [-2.14, 4.48, 16.66], [-2.14, 7.05, 17.97], [-8.65, 11.56, 33.65], [-0.32, 5.23, 33.21], [-2.85, 5.97, 32.5], [1.68, 6.55, 31.99], [-7.5, 9.3, 31.57], [-5.43, 6.75, 31.5], [-3.15, 7.99, 30.81], [-0.44, 7.17, 30.4], [-9.11, 11.7, 30.11], [-7.47, 7.37, 29.69], [-5.2, 8.6, 28.98], [-3.12, 6.05, 28.95], [-0.54, 5.28, 28.51], [-7.79, 9.39, 28.0], [1.46, 6.63, 27.3], [-0.91, 7.27, 26.87], [-4.37, 6.49, 25.63], [-6.75, 7.14, 25.19], [-9.27, 7.89, 24.49], [-4.75, 8.49, 23.98], [-2.13, 7.75, 23.49], [-0.09, 5.16, 23.58], [-8.54, 13.43, 22.8], [-6.89, 9.19, 22.44], [-4.82, 6.61, 22.15], [-2.1, 5.74, 21.83], [0.08, 7.0, 20.85], [-8.55, 11.52, 20.92], [-7.01, 7.27, 20.63], [-1.73, 9.29, 19.02], [-4.88, 8.44, 19.53], [-7.63, 9.32, 18.83], [-9.72, 8.04, 33.65], [-1.39, 1.7, 33.21], [-1.78, 9.5, 32.5], [0.61, 3.02, 31.99], [-8.57, 5.77, 31.57], [-4.36, 10.28, 31.5], [-4.22, 4.46, 30.81], [-1.51, 3.65, 30.4], [-10.18, 8.18, 30.11], [-6.4, 10.9, 29.69], [-6.27, 5.08, 28.98], [-2.05, 9.57, 28.95], [-1.61, 1.75, 28.51], [-8.86, 5.87, 28.0], [0.39, 3.1, 27.3], [-1.98, 3.75, 26.87], [-3.3, 10.02, 25.63], [-5.68, 10.67, 25.19], [-8.2, 11.41, 24.49], [-5.82, 4.97, 23.98], [-3.24, 4.12, 23.49], [-1.2, 1.6, 23.51], [-9.64, 9.94, 22.81], [-7.98, 5.54, 22.41], [-3.75, 10.09, 22.05], [-3.2, 2.21, 21.64], [-0.98, 3.48, 20.97], [-9.62, 8.01, 20.93], [-5.98, 10.71, 20.46], [-3.0, 5.55, 19.58], [-5.93, 5.06, 19.69], [-8.61, 5.89, 18.97]], "relaxed_positions_A": [[-4.28, 8.88, 6.67], [-6.42, 10.81, 6.94], [-6.42, 5.68, 7.2], [-6.42, 8.26, 8.51], [-6.42, 10.83, 9.83], [-6.42, 5.7, 10.09], [-4.28, 7.63, 10.35], [-4.28, 10.2, 11.67], [-6.38, 5.7, 13.02], [-4.26, 7.65, 13.29], [-6.44, 9.55, 13.53], [-6.48, 12.12, 14.8], [-4.18, 7.68, 16.17], [-6.45, 9.58, 16.49], [-6.38, 4.42, 16.45], [-6.49, 7.02, 17.91], [-8.56, 8.88, 6.67], [0.0, 3.76, 6.94], [-8.56, 12.73, 7.2], [0.0, 1.2, 8.51], [0.0, 3.78, 9.83], [-8.56, 12.76, 10.09], [-8.56, 7.63, 10.35], [-8.56, 10.2, 11.67], [-8.54, 12.79, 12.95], [-8.54, 7.63, 13.16], [0.02, 2.54, 13.45], [0.01, 5.12, 14.73], [-8.58, 7.69, 15.93], [0.11, 2.58, 16.33], [-8.64, 11.67, 16.6], [-0.48, -0.55, 18.99], [-2.14, 1.83, 6.67], [-4.28, 3.76, 6.94], [-2.14, 5.68, 7.2], [-2.14, 8.26, 8.51], [-4.28, 3.78, 9.83], [-2.14, 5.7, 10.09], [0.0, 7.63, 10.35], [-2.14, 3.15, 11.67], [-2.12, 5.74, 12.97], [0.01, 7.69, 13.3], [-2.14, 9.58, 13.56], [-4.16, 5.09, 14.85], [0.28, 7.63, 16.29], [-1.99, 9.64, 16.61], [-1.98, 4.5, 16.67], [-1.84, 7.1, 18.02], [-8.7, 11.54, 33.67], [-0.37, 5.2, 33.24], [-2.9, 5.95, 32.53], [1.63, 6.53, 32.02], [-7.55, 9.28, 31.59], [-5.48, 6.73, 31.52], [-3.2, 7.97, 30.83], [-0.49, 7.15, 30.42], [-9.16, 11.68, 30.13], [-7.52, 7.35, 29.72], [-5.25, 8.58, 29.0], [-3.17, 6.02, 28.97], [-0.59, 5.26, 28.54], [-7.84, 9.37, 28.02], [1.41, 6.6, 27.32], [-0.96, 7.25, 26.89], [-4.42, 6.47, 25.65], [-6.8, 7.12, 25.22], [-9.32, 7.87, 24.52], [-4.8, 8.47, 24.01], [-2.2, 7.73, 23.47], [-0.12, 5.13, 23.63], [-8.58, 13.42, 22.84], [-6.93, 9.15, 22.38], [-4.91, 6.57, 22.16], [-2.16, 5.68, 21.86], [0.05, 6.98, 20.99], [-8.58, 11.52, 20.92], [-7.08, 7.23, 20.54], [-1.74, 9.31, 19.26], [-4.94, 8.47, 19.52], [-7.71, 9.35, 18.8], [-9.77, 8.02, 33.67], [-1.44, 1.68, 33.24], [-1.83, 9.47, 32.53], [0.56, 3.0, 32.02], [-8.62, 5.75, 31.59], [-4.41, 10.25, 31.52], [-4.27, 4.44, 30.83], [-1.56, 3.62, 30.42], [-10.23, 8.16, 30.13], [-6.45, 10.87, 29.72], [-6.32, 5.06, 29.0], [-2.1, 9.55, 28.97], [-1.66, 1.73, 28.54], [-8.91, 5.85, 28.02], [0.34, 3.08, 27.32], [-2.03, 3.72, 26.89], [-3.35, 10.0, 25.65], [-5.73, 10.65, 25.22], [-8.25, 11.39, 24.52], [-5.87, 4.94, 24.01], [-3.31, 4.12, 23.54], [-1.22, 1.6, 23.58], [-9.68, 9.9, 22.84], [-8.02, 5.52, 22.38], [-3.81, 10.1, 22.08], [-3.19, 2.26, 21.7], [-0.98, 3.47, 21.0], [-9.65, 7.99, 20.95], [-6.02, 10.72, 20.42], [-3.0, 5.74, 19.6], [-6.0, 4.98, 19.56], [-8.7, 5.82, 18.87]], "largest_force_eV_per_A": 0.069}, "notes_on_the_results": {"warnings": ["The joined cell has rearranged, moving an atom of Mn in MnBi by 1.3 Å and an atom of Se in TaSe₃ by 1.9 Å, and another search could end elsewhere."]}, "run_times": ["structure search with the learned potential PET-MAD and D3 (112 atoms): 283 s on 16 vCPUs (AMD EPYC).", "r²SCAN+rVV10 relaxation of a slab in our DFT code, 3 runs (48 to 112 atoms): 86 to 1,347 s each on 16 vCPUs (AMD EPYC).", "r²SCAN+rVV10 single point of a slab in our DFT code (112 atoms): 766 s on 60 vCPUs (Intel Xeon).", "r²SCAN+rVV10 single point of a slab in our DFT code, 2 runs (48 to 64 atoms): 238 to 372 s each on 16 vCPUs (AMD EPYC, Intel Xeon)."]}